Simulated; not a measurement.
{"formula": "Na2Mg2FeH8", "space_group": "Pbam", "property": "electric field gradients and quadrupole couplings", "method": {"name": "r²SCAN", "program": "dft", "known_error": "In our tests on 74 crystals, 83 quadrupole couplings of various elements lay typically 10% from the measured ones, and within 25% four times in five, though small ones can be far off."}, "notes": ["The gradients are for atoms at rest. Vzz is the tensor's principal value of largest size. A coupling is the size of eQVzz/h, for the isotope's tabulated quadrupole moment Q (Stone, IAEA, INDC(NDS)-0833, 2021). A site's number counts its element's sites in the structure's order.", "Our tests had no ²H.", "The remaining notes are on the crystal's structure and ground state.", "The gap in r²SCAN is typically 20 to 30% too narrow, by our tests."], "structure": {"cell": {"a": 5.243, "b": 10.894, "c": 4.435}, "sites": [["Na", "4g", 0.0007, 0.3598, 0], ["Mg", "4h", 0.0371, 0.129, 0.5], ["Fe", "2a", 0, 0, 0], ["H", "4g", 0.0336, 0.1454, 0], ["H", "4h", 0.1449, 0.7191, 0.5], ["H", "8i", 0.216, 0.9882, 0.2436]], "relaxed_in": "r²SCAN", "starting_structure": "a calculated one from the Materials Cloud three-dimensional crystals database, as copied in the data set Massive Atomic Diversity"}, "values": {"sites": {"Na": {"Vzz_1e21_V_per_m2": -0.87, "asymmetry": 0.32, "Vzz_axis": "at 38° to the line to its nearest atom, an H", "isotope": "23Na", "quadrupole_coupling_size_MHz": 2.2, "highest_NQR_line_MHz": 1.12}, "Mg": {"Vzz_1e21_V_per_m2": 1.0, "asymmetry": 0.05, "isotope": "25Mg", "quadrupole_coupling_size_MHz": 4.8, "highest_NQR_line_MHz": 1.44}, "Fe": {"Vzz_1e21_V_per_m2": 2.98, "asymmetry": 0.39}, "H1": {"Vzz_1e21_V_per_m2": 0.99, "asymmetry": 0.27, "isotope": "2H", "quadrupole_coupling_size_MHz": 0.068, "highest_NQR_line_MHz": 0.056}, "H2": {"Vzz_1e21_V_per_m2": 0.63, "asymmetry": 0.05, "isotope": "2H", "quadrupole_coupling_size_MHz": 0.043, "highest_NQR_line_MHz": 0.033}, "H3": {"Vzz_1e21_V_per_m2": 0.88, "asymmetry": 0.12, "isotope": "2H", "quadrupole_coupling_size_MHz": 0.061, "highest_NQR_line_MHz": 0.048}}}, "ground_state": {"method": "r²SCAN", "program": "dft", "energy_above_hull_meV_per_atom": 0, "magnetic_order": "none"}, "run_times": {"this_property": ["r²SCAN single point with electric field gradients (26 atoms, 168 k-points): 5 s on 16 vCPUs (AMD EPYC)."]}}